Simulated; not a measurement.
{"formula": "Ti6Sn2As", "space_group": "P-62m", "property": "Mössbauer parameters", "of": {"nucleus": "119Sn"}, "method": {"name": "r²SCAN", "program": "dft", "known_error": "In our tests its isomer shifts missed 27 measured ones by 0.12 mm/s on average, and its splittings were typically a quarter off, and too large for tin(II)."}, "notes": ["The parameters are for atoms at rest. Velocities are for the γ ray of 23.87 keV. The splitting has the sign of eQVzz, for the excited level's tabulated quadrupole moment Q of −132 mb (Stone, IAEA, INDC(NDS)-0833, 2021).", "The isomer shift is against CaSnO₃ or SnO₂, from the density at the nucleus by a straight line that is fitted to the measured shifts of 27 sites. How well it ranks similar crystals hasn't been tested.", "Spin–orbit coupling is left out, which can move the gradients at and beside Sn. In our tests it moved some heavy elements' by next to nothing, and Bi's in Bi₂Se₃ by over half."], "structure": {"cell": {"a": 7.179, "c": 3.612}, "sites": [["Ti", "3f", 0.2452, 0, 0], ["Ti", "3g", 0.616, 0, 0.5], ["Sn", "2c", "1/3", "2/3", 0], ["As", "1b", 0, 0, 0.5]], "relaxed_in": "r²SCAN", "starting_structure": "a calculated one from the Open Quantum Materials Database"}, "values": {"sites": {"Sn": {"isomer_shift_mm_per_s": 1.72, "quadrupole_splitting_mm_per_s": -1.1, "Vzz_1e21_V_per_m2": 13.2, "asymmetry": 0, "Vzz_axis": "along c"}}}, "ground_state": {"method": "r²SCAN", "program": "dft", "energy_above_hull_meV_per_atom": 0, "magnetic_order": "none"}, "notes_on_the_results": {"notes": ["By Löwdin's projections, Sn's valence shell holds 1.39 s and 3.35 p electrons, of which the p orbital along the axis of Vzz holds 1.02 electrons, and the two across it 1.17 each on average. These counts move charge from anions to cations, so they compare only between sites with like neighbours, and to about 0.03 electron. In our tests an imbalance of under 0.2 electron followed the gradient poorly. In a few test crystals an s electron was worth about +3.6 mm/s of shift, and a p electron −0.4."]}, "run_times": {"this_property": ["r²SCAN single point with electric field gradients (9 atoms, 3,312 k-points): 22 s on 16 vCPUs (AMD EPYC).", "r²SCAN single point with electric field gradients (9 atoms, 1,458 k-points): 37 s on 4 vCPUs (AMD EPYC).", "r²SCAN single point (9 atoms, 686 k-points): 33 s on 4 vCPUs (AMD EPYC).", "Together these used 11 vCPU-minutes."]}}